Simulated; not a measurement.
{"formula": "CaYCuS3", "space_group": "Pnma", "property": "elastic stiffness", "method": {"name": "r²SCAN, from the stresses under strains of about 1% with the atoms relaxed, at 0 K", "program": "dft", "known_error": "In our tests of r²SCAN on semiconductors and insulators without moments, the bulk modulus was typically 6% from the measured one (167 crystals), and the shear modulus 4%, mostly too high (57)."}, "notes": ["The constants are the independent ones, in Voigt's notation, with x along a and y in the plane of a and b.", "The first three moduli are a polycrystal's, as Hill's means of Reuss's and Voigt's bounds, and they give the sound speeds and the Debye temperature. The hydrostatic bulk modulus is a single crystal's, in the limit of zero pressure. The minimum conductivity is Cahill's estimate of what vibrations alone would carry in the same solid fully disordered, at high temperature, and isn't the crystal's.", "An elastically stable crystal can still have unstable vibrations.", "The remaining notes are on the crystal's structure and ground state.", "r²SCAN puts Cu's and Ag's filled d levels too high, so such a compound's gap is typically 0.6 to 1.1 eV too narrow, and can close."], "structure": {"cell": {"a": 10.252, "b": 3.847, "c": 12.556}, "sites": [["Ca", "4c", 0.2144, 0.25, 0.0006], ["Y", "4c", 0.4795, 0.25, 0.2376], ["Cu", "4c", 0.2698, 0.25, 0.7266], ["S", "4c", 0.1035, 0.25, 0.6033], ["S", "4c", 0.236, 0.25, 0.3345], ["S", "4c", 0.4507, 0.25, 0.6159]], "relaxed_in": "r²SCAN", "starting_structure": "a calculated one from the Open Quantum Materials Database"}, "values": {"bulk_modulus_GPa": 63.4, "shear_modulus_GPa": 34.8, "young_modulus_GPa": 88.3, "poisson_ratio": 0.27, "elastically_stable": true, "elastic_constants_GPa": {"C11": 124, "C12": 26.7, "C13": 39.8, "C22": 150, "C23": 37.2, "C33": 94.4, "C44": 35.4, "C55": 22.6, "C66": 35.3}, "density_g_per_cm3": 3.87, "hydrostatic_bulk_modulus_GPa": 62.8, "bulk_modulus_bounds_GPa": [62.8, 64.0], "shear_modulus_bounds_GPa": [33.3, 36.3], "universal_anisotropy_index": 0.47, "bulk_over_shear_modulus": 1.82, "young_moduli_along_x_y_z_GPa": [107, 134, 76.0], "linear_compressibilities_along_x_y_z_per_TPa": [4.96, 4.07, 6.9], "longitudinal_sound_speed_km_per_s": 5.33, "transverse_sound_speed_km_per_s": 3.0, "mean_sound_speed_km_per_s": 3.34, "debye_temperature_K": 362, "minimum_lattice_thermal_conductivity_W_per_m_K": 0.84}, "ground_state": {"method": "r²SCAN", "program": "dft", "energy_above_hull_meV_per_atom": 0, "magnetic_order": "none"}, "run_times": {"this_property": ["r²SCAN relaxation in a fixed cell for the elastic constants, 7 runs (24 atoms, 40 k-points): from 14 s (4 steps) to 28 s (5 steps) on 16 vCPUs, summing to 2.5 min."]}}